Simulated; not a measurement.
{"formula": "RbNaHg4", "space_group": "P6/mmm", "property": "orbital make-up of the electronic states", "method": {"name": "r²SCAN, with Löwdin's projections of the states", "program": "our DFT code", "known_error": "In our tests on 61 crystals, our DFT code and VASP agreed within 0.05 eV on a centre and 1 point on a share nine times in ten, but another choice of orbitals often changes a share by 10 to 60% of itself, and typically moves a centre by 0.1 eV, or by 0.3 for an early metal's d and 0.7 for a metal's p."}, "notes": ["Our DFT code projects the states on free atoms' orbitals, made orthogonal by Löwdin's method, and our own script averages over energy, so counts and shares are approximate.", "A shell's centre is the mean energy of the middle 80% of its filled states, over all its element's atoms, and its marks are the means around their 10% and 90% points. Its count includes its share of the bonds, so a formally empty shell has one too.", "Energies are from the Fermi level, and states are counted down to −17 eV. A shell may have gaps between its marks, so its centre is a mean and needn't be a level. Weight in a distant band can pull a mark far out, and the centre too.", "Densities of states are of both spins, and are converged to about 5%, except beside narrow peaks and in dips. Those at the Fermi level are averaged over about 0.1 eV, so beside a steep edge they take in its tail.", "The empty d shell of Rb isn't projected on, though those of Ca, Sr and Ba are. So the other atoms' figures take in part of that weight, and can read up to about a fifth higher than they would beside one of those three.", "These states are calculated without spin–orbit coupling, which would split Hg 5d and Rb 4p."], "caution": "Some of these results are doubtful; see the notes after them.", "values": {"filled_shells": {"Rb 4p": {"electrons_per_atom": 6.0, "centre_eV": -12.53, "lower_mark_eV": -12.6, "upper_mark_eV": -12.5}, "Hg 5d": {"electrons_per_atom": 10.0, "centre_eV": -7.5, "lower_mark_eV": -8.1, "upper_mark_eV": -6.7}}, "states_at_the_fermi_level_per_eV_per_atom": 0.4, "mean_states_per_eV_per_atom_in_ranges_from_the_fermi_level": {"−1.5 to 0 eV": 0.29, "−0.3 to 0 eV": 0.39, "0 to 0.3 eV": 0.45, "0 to 1.5 eV": 0.41}, "shares_at_the_fermi_level_percent": {"Hg 5d": 1, "the rest": 99}, "states_at_the_fermi_level_per_eV_per_atom_of_its_element": {"Hg 5d": 0.005}}, "structure": {"cell": {"a": 5.167, "c": 7.944}, "sites": [["Rb", "1a", 0, 0, 0], ["Na", "1b", 0, 0, 0.5], ["Hg", "4h", "1/3", "2/3", 0.3063]], "relaxed_in": "r²SCAN", "starting_structure": "a calculated one from the Open Quantum Materials Database"}, "ground_state": {"method": "r²SCAN", "program": "our DFT code", "energy_above_hull_meV_per_atom": 0, "magnetic_order": "none"}, "notes_on_the_results": {"notes": ["Within 1.5 eV of the Fermi level the density of states, per eV and atom and averaged over about 0.1 eV, is highest (0.47) at +0.25 eV. Within 1.5 eV of the Fermi level it is lowest (0.21) at the lower end of that range.", "The rest of the states lies in shells that aren't named, such as most elements' outer s, or in no orbital, as between the atoms. At the Fermi level it is so large that the named shells are a poor description. Most metals' empty p shells aren't projected on, so their neighbours' counts and shares take in part of that weight."]}, "run_times": {"this_property": ["Our DFT code, r²SCAN single point with density of states (6 atoms, 320 k-points, 2,025-point k-mesh for the density of states): 35 s on 4 vCPUs (Intel Xeon)."]}}